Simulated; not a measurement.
{"formula": "PdPt3Te8", "space_group": "C2/m", "property": "Bader charges", "method": {"name": "r²SCAN+rVV10, with Bader's analysis of the density", "program": "our DFT code", "known_error": "In our tests on over 100 crystals, our DFT code's and VASP's mean charges of an element differed by 0.01 e in the median, and by about 0.3 e at most, in perchlorates, where our DFT code's match a calculation with all the electrons."}, "notes": ["Sites are numbered by element in the order of the structure's list, and are given only where an element's atoms differ by 0.05 e or more.", "A Bader charge is not an oxidation state: in a salt it's usually smaller, and in an alloy it also counts how the atoms share the space.", "Our own script averages the atoms' charges, and gives any maximum of the density on a bond between two like atoms of a non-metal or metalloid to those atoms.", "Electrons between the atoms, as in an electride, count as an atom's unless the density has a maximum there.", "The values leave out spin–orbit coupling."], "values": {"mean_charges_e": {"Pd": -0.17, "Pt": -0.45, "Te": 0.19}, "charges_of_unlike_sites_e": {"Te1": 0.19, "Te2": 0.23, "Te3": 0.17}, "mean_basin_volumes_Å3": {"Pd": 18.5, "Pt": 21.0, "Te": 27.0}}, "structure": {"cell": {"a": 10.484, "b": 8.088, "c": 8.743, "beta": 126.67}, "sites": [["Pd", "2a", 0, 0, 0], ["Pt", "2b", 0, 0.5, 0], ["Pt", "4f", 0.25, 0.25, 0.5], ["Te", "4i", 0.0355, 0, 0.3398], ["Te", "4i", 0.4615, 0, 0.6654], ["Te", "8j", 0.2122, 0.2501, 0.1669]], "relaxed_in": "r²SCAN+rVV10", "starting_structure": "a calculated one from the Alexandria database"}, "ground_state": {"method": "r²SCAN+rVV10", "program": "our DFT code", "energy_above_hull_meV_per_atom": 1, "magnetic_order": "none"}, "run_times": {"this_property": ["Our DFT code, r²SCAN+rVV10 single point with Bader charges (12 atoms, 288 k-points): 25 s on 16 vCPUs (AMD EPYC)."]}}